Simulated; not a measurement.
{"formula": "CaBi(AsO4)2", "space_group": "I-4", "property": "Bader charges", "method": {"name": "r²SCAN, with Bader's analysis of the density", "program": "our DFT code", "known_error": "In our tests on over 100 crystals, our DFT code's and VASP's mean charges of an element differed by 0.01 e in the median, and by about 0.3 e at most, in perchlorates, where our DFT code's match a calculation with all the electrons."}, "notes": ["A Bader charge is not an oxidation state: in a salt it's usually smaller, and in an alloy it also counts how the atoms share the space.", "Our own script averages the atoms' charges, and gives any maximum of the density on a bond between two like atoms of a non-metal or metalloid to those atoms.", "Electrons between the atoms, as in an electride, count as an atom's unless the density has a maximum there.", "The values leave out spin–orbit coupling."], "caution": "The crystal's structure or ground state is in some doubt; see the notes after the results.", "values": {"mean_charges_e": {"Ca": 1.66, "Bi": 2.29, "As": 2.84, "O": -1.2}, "mean_basin_volumes_Å3": {"Ca": 11.1, "Bi": 14.9, "As": 7.0, "O": 13.0}}, "structure": {"cell": {"a": 5.021, "c": 11.433}, "sites": [["Ca", "2a", 0, 0, 0], ["Bi", "2c", 0, 0.5, 0.25], ["As", "2b", 0, 0, 0.5], ["As", "2d", 0, 0.5, 0.75], ["O", "8g", 0.1448, 0.247, 0.4205], ["O", "8g", 0.147, 0.7496, 0.8273]], "relaxed_in": "r²SCAN", "starting_structure": "a calculated one from the Alexandria database"}, "ground_state": {"method": "r²SCAN", "program": "our DFT code", "energy_above_hull_meV_per_atom": 73, "magnetic_order": "none"}, "notes_on_the_results": {"notes": ["The remaining notes are on the crystal's structure and ground state.", "The ground state's Fermi level lies about 0.3 eV below a gap of about 4.3 eV, with 1 hole between them for every 12 atoms.", "By the formula's charges, its Bi has a partly filled s shell, so in the real crystal those ions may split into two valences and open a gap. In our tests BaBiO₃, SrBiO₃ and BiO₂ were metals with one Bi site, but had gaps in lower forms with two."]}, "run_times": {"this_property": ["Our DFT code, r²SCAN single point with Bader charges (12 atoms, 600 k-points): 20 s on 4 vCPUs (AMD EPYC)."]}}